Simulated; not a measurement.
{"formula": "VSn4", "space_group": "Im-3m", "property": "relaxed structure and formation energy", "method": {"name": "r²SCAN", "program": "dft", "known_error": "On magnetic metals in our tests, it missed measured formation enthalpies by 0.08 eV per atom and volumes by 2% on average. Its competing phases and elements may have used any of our builds. Put on one zero, their energies agreed within 0.13 meV per atom in nine of ten, but about one magnetic run in fifty ended in another state."}, "notes": ["A learned potential took the relaxation's first steps, and DFT finished it. No distortion of lower symmetry was looked for, except any that an order of spins or orbitals brings, so the crystal may be unstable against one.", "The values with spin–orbit coupling rest on a further run, with no atom moved and the spins started along c. All the others leave it out.", "The hull is built from a list of measured and predicted phases of these elements, in the same method. Most of those were relaxed by a learned potential and then loosely by DFT, which in a few left the potential's cell as it was.", "In our tests the cohesive energies of 22 transition metals missed by 0.4 eV per atom on average, and a compound carries its elements' errors in proportion.", "The states at the Fermi level are averaged over about 0.1 eV.", "The formation energy is relative to bcc V and grey Sn.", "Our list of phases has no other structure of this formula, so none was compared.", "r²SCAN puts grey tin, the reference for Sn, about 0.1 eV per atom too far below white tin, the metal (against the real difference in Mehl et al., arXiv:2010.07168). So a metal's formation energy can be about 0.1 eV too high for each Sn atom, as our fit to measured intermetallics also finds, with a wide scatter. That changes its energy above the hull only where elemental Sn is a competing phase.", "r²SCAN can give a metal moments that are too large, or that the real one lacks, and can choose the wrong order."], "caution": "Some of these results are doubtful; see the notes after them.", "values": {"formation_energy_eV_per_atom": 0.03, "energy_above_hull_meV_per_atom": 81, "cohesive_energy_eV_per_atom": 3.51, "band_gap_eV": 0.0, "states_at_fermi_level_per_eV_per_atom": 0.38, "unenhanced_sommerfeld_coefficient_mJ_per_K2_per_mol_of_atoms": 0.89, "density_g_per_cm3": 6.83, "volume_Å3_per_atom": 25.55, "magnetic_order": "antiferromagnetic", "kind_of_order_is_decided_in_this_method": true, "net_moment_μB_per_formula_unit": 0.0, "formation_energy_with_spin_orbit_eV_per_atom": 0.031, "band_gap_with_spin_orbit_eV": 0.0, "states_at_fermi_level_with_spin_orbit_per_eV_per_atom": 0.38, "dimensions_of_bonding": 3, "is_polar": false, "nearest_neighbours_Å": {"V–Sn": 2.75}, "neighbours": {"V": "8 Sn at 2.75 Å [cube]", "Sn": "2 V at 2.75 Å (180° apart) and 6 Sn at 3.17 Å"}, "lowest_mixture_of_other_formulas": [{"formula": "Sn", "share_of_atoms": 0.7}, {"formula": "V2Sn", "space_group": "I4/mmm", "share_of_atoms": 0.3, "formation_energy_eV_per_atom": -0.17, "structure_is_from": "OQMD"}], "energy_above_that_mixture_meV_per_atom": 81}, "structure": {"cell": {"a": 6.346}, "sites": [["V", "2a", 0, 0, 0], ["Sn", "8c", 0.25, 0.25, 0.25]], "relaxed_in": "r²SCAN", "before_relaxation": {"source": "a calculated one from the Alexandria database", "space_group": "I-42m", "cell": {"a": 6.102, "c": 6.55}, "sites": [["V", "2a", 0, 0, 0], ["Sn", "8i", 0.211, 0.211, 0.3215]]}}, "notes_on_the_results": {"notes": ["The crystal's relaxation moved far from the starting structure.", "The crystal's relaxation began in space group I-42m with 5 atoms in the primitive cell, and ended within 0.03 Å of the higher symmetry of space group Im-3m."]}, "run_times": {"relaxation_and_ground_state": ["The learned potential PET-OMat, first guess at the structure, which DFT may not use (5 atoms): 18 s on 4 vCPUs (Intel Xeon).", "r²SCAN single point, 6 runs: from 9 s (5 atoms, 7×7×7 k-mesh, light settings) to 20 s (5 atoms, 432 k-points, spin-polarised, light settings) on 4 vCPUs, summing to 86 s.", "r²SCAN single point, 2 runs (spin-polarised, light settings): 7 s (10 atoms, 180 k-points) and 13 s (20 atoms, 108 k-points) on 16 vCPUs.", "r²SCAN relaxation, 5 runs (spin-polarised): from 9 s (5 atoms, 7×7×7 k-mesh, 3 steps) to 25 s (10 atoms, 360 k-points, 4 steps) on 16 vCPUs, summing to 73 s.", "r²SCAN single point with band energies (10 atoms, 360 k-points, bands at 100 k-points, spin-polarised): 36 s on 16 vCPUs (Intel Xeon).", "r²SCAN single point with density of states (10 atoms, 5×5×5 k-mesh, 10×10×10 k-mesh for the density of states, spin-polarised): 13 s on 16 vCPUs (AMD EPYC).", "r²SCAN+SOC single point with density of states (10 atoms, 5×5×5 k-mesh, 10×10×10 k-mesh for the density of states): 37 s on 16 vCPUs (AMD EPYC).", "Together these used 55 vCPU-minutes."]}}